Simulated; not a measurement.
{"formula": "ScRuAuZn", "space_group": "Pmmm", "property": "orbital make-up of the electronic states", "method": {"name": "r²SCAN, with Löwdin's projections of the states", "program": "our DFT code", "known_error": "In our tests on 61 crystals, our DFT code and VASP agreed within 0.05 eV on a centre and 1 point on a share nine times in ten, but another choice of orbitals often changes a share by 10 to 60% of itself, and typically moves a centre by 0.1 eV, or by 0.3 for an early metal's d and 0.7 for a metal's p."}, "notes": ["Our DFT code projects the states on free atoms' orbitals, made orthogonal by Löwdin's method, and our own script averages over energy, so counts and shares are approximate.", "A shell's centre is the mean energy of the middle 80% of its filled states, over all its element's atoms, and its marks are the means around their 10% and 90% points. Its count includes its share of the bonds, so a formally empty shell has one too.", "In our tests against measurement (in arXiv:1505.05245 and arXiv:2007.11150), r²SCAN put the d states of Zn and Cd 1.6 to 3.2 eV too high.", "Energies are from the Fermi level, and states are counted down to −12 eV, or −17 for Sc 3d and Zn 3d. A shell may have gaps between its marks, so its centre is a mean and needn't be a level. Weight in a distant band can pull a mark far out, and the centre too.", "Densities of states are of both spins, and are converged to about 5%, except beside narrow peaks and in dips. Those at the Fermi level are averaged over about 0.1 eV, so beside a steep edge they take in its tail.", "The rest of the states lies in shells that aren't named, such as most elements' outer s, or in no orbital, as between the atoms. Most metals' empty p shells aren't projected on, so their neighbours' counts and shares take in part of that weight.", "The d shell of Sc is wide enough to take in part of the neighbours' states, so its weight in the filled states and at the Fermi level can be too high.", "These states are calculated without spin–orbit coupling, which would split Au 5d."], "structure": {"cell": {"a": 3.55, "b": 4.085, "c": 4.329}, "sites": [["Sc", "1a", 0, 0, 0], ["Ru", "1f", 0.5, 0.5, 0], ["Au", "1d", 0.5, 0, 0.5], ["Zn", "1g", 0, 0.5, 0.5]], "relaxed_in": "r²SCAN", "starting_structure": "a calculated one from the Alexandria database"}, "values": {"filled_shells": {"Sc 3d": {"electrons_per_atom": 2.0, "centre_eV": -2.67, "lower_mark_eV": -6.1, "upper_mark_eV": -0.6}, "Ru 4d": {"electrons_per_atom": 7.7, "centre_eV": -1.86, "lower_mark_eV": -4.1, "upper_mark_eV": -0.8}, "Au 5d": {"electrons_per_atom": 9.6, "centre_eV": -5.45, "lower_mark_eV": -6.6, "upper_mark_eV": -3.9}, "Zn 3d": {"electrons_per_atom": 10.0, "centre_eV": -7.37, "lower_mark_eV": -7.7, "upper_mark_eV": -6.5}}, "states_at_the_fermi_level_per_eV_per_atom": 0.22, "mean_states_per_eV_per_atom_in_ranges_from_the_fermi_level": {"−1.5 to 0 eV": 0.72, "−0.3 to 0 eV": 0.26, "0 to 0.3 eV": 0.21, "0 to 1.5 eV": 0.44}, "shares_at_the_fermi_level_percent": {"Ru 4d": 36, "Sc 3d": 22, "Au 5d": 3, "Zn 3d": 1, "the rest": 39}, "states_at_the_fermi_level_per_eV_per_atom_of_its_element": {"Sc 3d": 0.19, "Ru 4d": 0.31, "Au 5d": 0.029, "Zn 3d": 0.006}}, "ground_state": {"method": "r²SCAN", "program": "our DFT code", "energy_above_hull_meV_per_atom": 39, "magnetic_order": "none"}, "notes_on_the_results": {"notes": ["Within 1.5 eV of the Fermi level the density of states, per eV and atom and averaged over about 0.1 eV, is highest (1.31) at −1.30 eV. It stays above half of that from −2.73 to −0.63 eV, which reaches beyond those 1.5 eV. Within 1.5 eV of the Fermi level it is lowest (0.20) at +0.05 eV."]}, "run_times": {"this_property": ["Our DFT code, r²SCAN single point with density of states (4 atoms, 720 k-points, 4,560-point k-mesh for the density of states): 30 s on 4 vCPUs (AMD EPYC)."]}}